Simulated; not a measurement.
{"formula": "MgTe", "space_group": "R3m", "property": "electronic permittivity and Born charges", "method": {"name": "HSE06 perturbation theory, with the ions held, on the structure from r²SCAN+rVV10", "program": "dft", "known_error": "In our tests of HSE06 on 19 crystals without moments, the electronic permittivity was typically 2% from the measured one, and at worst 35% too low."}, "notes": ["Those differ slightly, which adds to the error of any difference between the runs, and can by itself fail a check.", "The indices and the reflectance, at normal incidence, hold well below the gap and above the vibrations, and the polarisability is by Clausius and Mossotti's relation. A single permittivity is a mean over directions, and the single index and the reflectance follow from the mean electronic permittivity. The principal indices are listed lowest first, and the birefringence is their spread.", "Tensors have x along a and y in the plane of a and b, and a Born tensor is that of the atom at its site's listed position, with a row for each direction of the field. An element's sites are numbered in the structure's order.", "The structure's stability wasn't tested in HSE06.", "The values leave out spin–orbit coupling.", "The remaining notes are on the crystal's structure and ground state.", "The gap in r²SCAN+rVV10 is typically 20 to 30% too narrow, by our tests.", "With spin–orbit coupling a gap in r²SCAN+rVV10 is usually too narrow, so it needn't be nearer the real one than the gap without."], "values": {"electronic_permittivity": 4.99, "refractive_index": 2.23, "principal_refractive_indices": [2.228, 2.228, 2.243], "birefringence": 0.016, "reflectance_below_the_gap": 0.145, "electronic_polarisability_Å3_per_formula_unit": 9.1, "electronic_permittivity_tensor": [[4.96, 0, 0], [0, 4.96, 0], [0, 0, 5.03]], "born_charges_e": [{"site": "Mg1", "mean": 1.93, "tensor": [[1.93, 0, 0], [0, 1.93, 0], [0, 0, 1.92]]}, {"site": "Mg2", "mean": 1.94, "tensor": [[1.9, 0, 0], [0, 1.9, 0], [0, 0, 2.0]]}, {"site": "Mg3", "mean": 1.93, "tensor": [[1.9, 0, 0], [0, 1.9, 0], [0, 0, 1.97]]}, {"site": "Te1", "mean": -1.93, "tensor": [[-1.91, 0, 0], [0, -1.91, 0], [0, 0, -1.98]]}, {"site": "Te2", "mean": -1.93, "tensor": [[-1.92, 0, 0], [0, -1.92, 0], [0, 0, -1.96]]}, {"site": "Te3", "mean": -1.93, "tensor": [[-1.92, 0, 0], [0, -1.92, 0], [0, 0, -1.95]]}]}, "structure": {"cell": {"a": 4.559, "c": 33.413}, "sites": [["Mg", "3a", 0, 0, 0], ["Mg", "3a", 0, 0, 0.222], ["Mg", "3a", 0, 0, 0.4444], ["Te", "3a", 0, 0, 0.0835], ["Te", "3a", 0, 0, 0.3056], ["Te", "3a", 0, 0, 0.528]], "relaxed_in": "r²SCAN+rVV10", "starting_structure": "a calculated one from the Alexandria database"}, "ground_state": {"method": "r²SCAN+rVV10", "program": "dft", "energy_above_hull_meV_per_atom": 0, "magnetic_order": "none"}, "notes_on_the_results": {"notes": ["The field's first k-mesh was too coarse, so HSE06's response is from a finer one."]}, "run_times": {"this_property": ["HSE06 single point (6 atoms, 16 k-points): 7 s on 16 vCPUs (AMD EPYC).", "HSE06 DFPT permittivity and Born charges with their ground state (6 atoms, 16 k-points): 4.3 min on 16 vCPUs (AMD EPYC).", "r²SCAN DFPT permittivity and Born charges with their ground state (6 atoms, 16 k-points): 53 s on 4 vCPUs (AMD EPYC).", "r²SCAN DFPT permittivity and Born charges with their ground state (6 atoms, 50 k-points, further k-points of its own for the field's response): 83 s on 4 vCPUs (Intel Xeon).", "HSE06 DFPT permittivity and Born charges with their ground state (6 atoms, 50 k-points, further k-points of its own for the field's response): 76 s on 32 vCPUs (AMD EPYC).", "Together these used 2.0 vCPU-hours."]}}